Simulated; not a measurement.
{"formula": "KVO(SO4)2", "space_group": "P2_12_12_1", "property": "orbital make-up of the electronic states", "method": {"name": "r²SCAN, with Löwdin's projections of the states", "program": "our DFT code", "known_error": "In our tests on 61 crystals, our DFT code and VASP agreed within 0.05 eV on a centre and 1 point on a share nine times in ten, but another choice of orbitals often changes a share by 10 to 60% of itself, and typically moves a centre by 0.1 eV, or by 0.3 for an early metal's d and 0.7 for a metal's p."}, "notes": ["Our DFT code projects the states on free atoms' orbitals, made orthogonal by Löwdin's method, and our own script averages over energy, so counts and shares are approximate.", "A shell's centre is the mean energy of the middle 80% of its filled states, over all its element's atoms, and its marks are the means around their 10% and 90% points. Its count includes its share of the bonds, so a formally empty shell has one too.", "What a shell has below the lowest energy that is counted, as in the 2s bands of N, O and F, is left out, so its count can be short.", "Energies are from the valence-band top, and states are counted down to −12 eV, or −17 for K 3p. A shell may have gaps between its marks, so its centre is a mean and needn't be a level. Weight in a distant band can pull a mark far out, and the centre too.", "The shares of the highest filled and the lowest empty state are means over any states that are degenerate with them. Those within 0.3 eV can differ, since a flatter band nearby can outweigh that state.", "The rest of the states lies in shells that aren't named, such as most elements' outer s, or in no orbital, as between the atoms. Most metals' empty p shells aren't projected on, so their neighbours' counts and shares take in part of that weight.", "The remaining notes are on the crystal's structure and ground state.", "The gap in r²SCAN is typically 20 to 30% too narrow, by our tests."], "caution": "The crystal's structure or ground state is in some doubt; see the notes after the results.", "structure": {"cell": {"a": 4.942, "b": 8.849, "c": 16.309}, "sites": [["K", "4a", 0.2721, 0.0795, 0.0535], ["V", "4a", 0.2427, 0.8412, 0.8041], ["S", "4a", 0.2513, 0.241, 0.8085], ["S", "4a", 0.2401, 0.623, 0.0737], ["O", "4a", -0.0388, 0.1537, 0.2294], ["O", "4a", 0.03, 0.0803, 0.3884], ["O", "4a", -0.0158, 0.3214, 0.7948], ["O", "4a", 0.0587, 0.4198, 0.6418], ["O", "4a", 0.2403, 0.6731, 0.8312], ["O", "4a", 0.2565, 0.7815, 0.0569], ["O", "4a", 0.2972, 0.2368, 0.8959], ["O", "4a", 0.2558, 0.0981, 0.7653], ["O", "4a", 0.2164, 0.4806, 0.5067]], "relaxed_in": "r²SCAN", "starting_structure": "a measured one from the Crystallography Open Database"}, "values": {"filled_shells": {"K 3p": {"electrons_per_atom": 6.0, "centre_eV": -10.57, "lower_mark_eV": -10.6, "upper_mark_eV": -10.4}, "V 3d": {"electrons_per_atom": 2.9, "centre_eV": -3.63, "lower_mark_eV": -7.4, "upper_mark_eV": -1.6}, "S 3p": {"electrons_per_atom": 1.2, "centre_eV": -5.98, "lower_mark_eV": -7.6, "upper_mark_eV": -2.8}, "O 2p": {"electrons_per_atom": 4.8, "centre_eV": -2.79, "lower_mark_eV": -6.8, "upper_mark_eV": -0.4}}, "shares_within_0.3_eV_of_the_valence_band_top_percent": {"O 2p": 98, "V 3d": 1, "the rest": 1}, "shares_within_0.3_eV_of_the_conduction_band_bottom_percent": {"V 3d": 79, "O 2p": 17, "S 3p": 1, "the rest": 2}, "shares_of_the_highest_filled_state_percent": {"O 2p": 99, "the rest": 1}, "shares_of_the_lowest_empty_state_percent": {"V 3d": 83, "O 2p": 13, "S 3p": 2, "the rest": 3}}, "ground_state": {"method": "r²SCAN", "program": "our DFT code", "energy_above_hull_meV_per_atom": 0, "magnetic_order": "none"}, "notes_on_the_results": {"notes": ["The highest energy at which K 3p holds most of the states is −10.50 eV, and the next band begins 0.55 eV above that.", "The remaining notes are on the crystal's structure and ground state.", "The crystal's relaxation moved far from the starting structure."]}, "run_times": {"this_property": ["Our DFT code, r²SCAN single point with density of states (52 atoms, 45 k-points, 308-point k-mesh for the density of states): 3.6 min on 16 vCPUs (AMD EPYC)."]}}